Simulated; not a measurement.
{"formula": "CsLaSiO4", "space_group": "P2_1/m", "property": "spin–orbit splittings at the band edges", "method": {"name": "r²SCAN with spin–orbit coupling", "program": "dft", "known_error": "In our tests on 11 semiconductors with no atom heavier than tellurium, r²SCAN's split-off energies were typically 5% under the measured ones (in Carrier and Wei, arXiv:cond-mat/0403409), while its gaps are usually too narrow, and its spin splittings have had only one test against measurement (Sakano et al., arXiv:1205.3005)."}, "notes": ["The bands, and so the gap, were made self-consistent with spin–orbit coupling, with no atom moved.", "The crystal has an inversion, which with time reversal keeps every level twofold, so no band's spins are split.", "Coordinates of k are in the reciprocal axes of the conventional cell.", "The remaining notes are on the crystal's structure and ground state.", "The gap in r²SCAN is typically 20 to 30% too narrow, by our tests."], "values": {"r²SCAN_gap_without_the_coupling_eV": 5.27, "r²SCAN_gap_with_the_coupling_eV": 5.27, "valence_top_at": "near k = (0.29, 0.37, −0.25)", "conduction_bottom_at": "Γ", "valence_spin_splitting_meV": 0, "valence_spin_splitting_coefficient_α_eV_Å": 0, "conduction_spin_splitting_meV": 0, "conduction_spin_splitting_coefficient_α_eV_Å": 0}, "structure": {"cell": {"a": 5.922, "b": 5.742, "c": 8.037, "beta": 106.81}, "sites": [["Cs", "2e", 0.2121, 0.25, 0.4328], ["La", "2e", 0.2651, 0.25, 0.9498], ["Si", "2e", 0.7289, 0.25, 0.8425], ["O", "2e", 0.8965, 0.25, 0.7146], ["O", "2e", 0.9054, 0.25, 0.0424], ["O", "4f", 0.4481, 0.5253, 0.1779]], "relaxed_in": "r²SCAN", "starting_structure": "a calculated one from the Alexandria database"}, "ground_state": {"method": "r²SCAN", "program": "dft", "energy_above_hull_meV_per_atom": 26, "magnetic_order": "none"}, "notes_on_the_results": {"notes": ["Without the coupling, neither edge is a threefold level that lies clear of the other bands, so no split-off energy is given."]}, "run_times": {"this_property": ["r²SCAN+SOC single point with band energies (14 atoms, 36 k-points, with a search for the band edges over many further k-points): 11 s on 16 vCPUs (Intel Xeon)."]}}